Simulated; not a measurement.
{"series": "Crystals in P6_222 with 6 Si and 3 X in the primitive cell: Hall coefficients", "what_changes": "the element X, and at times its site or the structure's type", "about": "These values are gathered from the members' own records, and the series may have further members that aren't given here. A pair of members is compared in the methods that have both. The methods disagree on it if two put it in opposite orders, each by more than any stated margin, and it's otherwise too close to tell if one is within that margin. Signs are counted likewise. A percentage is null where the mean size is within the margin. Agreement between methods doesn't show that they're right.", "quantities": [{"quantity": "the mean weak-field Hall coefficient at 295 K, for equal mean free paths, in 1e-10 m³/C", "methods_and_checks": ["Plane-wave PAW DFT, on perfect crystals at zero pressure, some of which may really be disordered, or stable only at another pressure or temperature. The main method is r²SCAN. Every method takes the main one's 0 K lattice. The transport is semiclassical, and the scattering isn't calculated: all states are assumed to have equal paths. The mean is a third of the Hall tensor's trace, and is negative for electrons. Our Hall coefficients missed their lab check, which was fixed beforehand for equal paths. In 15 nonmagnetic compounds at room temperature, two of them silicides and none an aluminide, the main method's differed from the measured ones by a median 59%, with one sign wrong, and 5 of 14 elements' signs were wrong too. For equal times the compounds' differed by 57%, with no sign wrong. With the phonons' own scattering they differed by 39%, with no sign wrong, in the 14 that gave a value. Most of the measurements are of films or were read off figures, and three doubtful ones were left out. Other studies of three of our worst misses, which we looked for only afterwards, differ from those used by up to tenfold and lie nearer to ours, so these figures may overstate our errors up to twofold."], "members": [{"member": "VSi2 (P6_222)", "note": "In r²SCAN its bands' parts of the mean Hall coefficient for equal paths nearly cancel, so unequal scattering could change even its sign.", "r²SCAN": -0.469, "PBEsol": -1.33, "LAK": -0.028, "HSE06": 1.25}, {"member": "NbSi2 (P6_222)", "note": "The mean Hall coefficient's sign depends on the scattering: r²SCAN's for equal paths is the opposite of that for equal times and the phonons' own scattering in r²SCAN, and so may be wrong.", "r²SCAN": 2.37, "PBEsol": 2.03, "LAK": 2.38, "HSE06": 2.35, "r²SCAN with spin–orbit coupling": 2.32}, {"member": "TaSi2 (P6_222)", "note": "The mean Hall coefficient's sign depends on the scattering: r²SCAN's for equal paths is the opposite of that for the phonons' own scattering in r²SCAN, and so may be wrong.", "r²SCAN": 2.5, "PBEsol": 2.4, "LAK": 2.47, "HSE06": 2.47, "r²SCAN with spin–orbit coupling": 1.82}], "agreement": {"margin": 0.05, "all methods": {"on_each_member's_sign": {"agree": 2, "disagree": 1}, "on_each_pair's_order": {"agree": 2, "disagree": 1}}, "PBEsol against r²SCAN": {"on_each_member's_sign": {"agree": 3, "disagree": 0}, "on_each_pair's_order": {"agree": 3, "disagree": 0}, "mean_difference": -0.434, "mean_absolute_difference_as_percent_of_the_mean_size": 24.4, "mean_absolute_difference_in_changes_between_members_as_percent_of_their_mean_size": 25.6}, "LAK against r²SCAN": {"on_each_member's_sign": {"agree": 2, "disagree": 0, "too_close_to_tell": 1}, "on_each_pair's_order": {"agree": 3, "disagree": 0}, "mean_difference": 0.14, "mean_absolute_difference_as_percent_of_the_mean_size": 9.0, "mean_absolute_difference_in_changes_between_members_as_percent_of_their_mean_size": 15.9}, "HSE06 against r²SCAN": {"on_each_member's_sign": {"agree": 2, "disagree": 1}, "on_each_pair's_order": {"agree": 3, "disagree": 0}, "mean_difference": 0.556, "mean_absolute_difference_as_percent_of_the_mean_size": 33.1, "mean_absolute_difference_in_changes_between_members_as_percent_of_their_mean_size": 58.9}, "r²SCAN with spin–orbit coupling against r²SCAN": {"on_each_member's_sign": {"agree": 2, "disagree": 0}, "on_each_pair's_order": {"agree": 0, "disagree": 1}, "mean_difference": -0.365, "mean_absolute_difference_as_percent_of_the_mean_size": 15.0, "mean_absolute_difference_in_changes_between_members_as_percent_of_their_mean_size": 484.6}}}, {"quantity": "the mean weak-field Hall coefficient at 295 K, for equal relaxation times, in 1e-10 m³/C", "methods_and_checks": ["Plane-wave PAW DFT, on perfect crystals at zero pressure, some of which may really be disordered, or stable only at another pressure or temperature. The main method is r²SCAN. Every method takes the main one's 0 K lattice. The transport is semiclassical, and the scattering isn't calculated: all states are assumed to have equal times. The mean is a third of the Hall tensor's trace, and is negative for electrons. Our Hall coefficients missed their lab check, which was fixed beforehand for equal paths. In 15 nonmagnetic compounds at room temperature, two of them silicides and none an aluminide, the main method's differed from the measured ones by a median 59%, with one sign wrong, and 5 of 14 elements' signs were wrong too. For equal times the compounds' differed by 57%, with no sign wrong. With the phonons' own scattering they differed by 39%, with no sign wrong, in the 14 that gave a value. Most of the measurements are of films or were read off figures, and three doubtful ones were left out. Other studies of three of our worst misses, which we looked for only afterwards, differ from those used by up to tenfold and lie nearer to ours, so these figures may overstate our errors up to twofold."], "members": [{"member": "VSi2 (P6_222)", "note": "In r²SCAN its bands' parts of the mean Hall coefficient for equal paths nearly cancel, so unequal scattering could change even its sign.", "r²SCAN": -1.75, "PBEsol": -2.26, "LAK": -1.53, "HSE06": -1.94}, {"member": "NbSi2 (P6_222)", "note": "The mean Hall coefficient's sign depends on the scattering: r²SCAN's for equal paths is the opposite of that for equal times and the phonons' own scattering in r²SCAN, and so may be wrong.", "r²SCAN": -0.372, "PBEsol": -0.438, "LAK": -0.382, "HSE06": -0.404, "r²SCAN with spin–orbit coupling": -0.404}, {"member": "TaSi2 (P6_222)", "note": "The mean Hall coefficient's sign depends on the scattering: r²SCAN's for equal paths is the opposite of that for the phonons' own scattering in r²SCAN, and so may be wrong.", "r²SCAN": 0.069, "PBEsol": 0.04, "LAK": 0.139, "HSE06": 0.037, "r²SCAN with spin–orbit coupling": -0.325}], "agreement": {"margin": 0.05, "all methods": {"on_each_member's_sign": {"agree": 2, "disagree": 1}, "on_each_pair's_order": {"agree": 3, "disagree": 0}}, "PBEsol against r²SCAN": {"on_each_member's_sign": {"agree": 2, "disagree": 0, "too_close_to_tell": 1}, "on_each_pair's_order": {"agree": 3, "disagree": 0}, "mean_difference": -0.202, "mean_absolute_difference_as_percent_of_the_mean_size": 27.6, "mean_absolute_difference_in_changes_between_members_as_percent_of_their_mean_size": 26.4}, "LAK against r²SCAN": {"on_each_member's_sign": {"agree": 3, "disagree": 0}, "on_each_pair's_order": {"agree": 3, "disagree": 0}, "mean_difference": 0.0933, "mean_absolute_difference_as_percent_of_the_mean_size": 13.7, "mean_absolute_difference_in_changes_between_members_as_percent_of_their_mean_size": 12.6}, "HSE06 against r²SCAN": {"on_each_member's_sign": {"agree": 2, "disagree": 0, "too_close_to_tell": 1}, "on_each_pair's_order": {"agree": 3, "disagree": 0}, "mean_difference": -0.0847, "mean_absolute_difference_as_percent_of_the_mean_size": 11.6, "mean_absolute_difference_in_changes_between_members_as_percent_of_their_mean_size": 8.7}, "r²SCAN with spin–orbit coupling against r²SCAN": {"on_each_member's_sign": {"agree": 1, "disagree": 1}, "on_each_pair's_order": {"agree": 1, "disagree": 0}, "mean_difference": -0.213, "mean_absolute_difference_as_percent_of_the_mean_size": 96.6, "mean_absolute_difference_in_changes_between_members_as_percent_of_their_mean_size": 82.1}}}, {"quantity": "the mean weak-field Hall coefficient at 295 K, for the phonons' own scattering, in 1e-10 m³/C", "methods_and_checks": ["Plane-wave PAW DFT, on perfect crystals at zero pressure, some of which may really be disordered, or stable only at another pressure or temperature. The main method is r²SCAN. The linearised Boltzmann equation was solved at 295 K, at each functional's own 0 K lattice and without spin–orbit coupling, with harmonic phonons and their couplings from density-functional perturbation theory. It leaves out thermal expansion, anharmonicity, defects and all other scattering. The mean is a third of the Hall tensor's trace, and is negative for electrons. Our Hall coefficients missed their lab check, which was fixed beforehand for equal paths. In 15 nonmagnetic compounds at room temperature, two of them silicides and none an aluminide, the main method's differed from the measured ones by a median 59%, with one sign wrong, and 5 of 14 elements' signs were wrong too. For equal times the compounds' differed by 57%, with no sign wrong. With the phonons' own scattering they differed by 39%, with no sign wrong, in the 14 that gave a value. Most of the measurements are of films or were read off figures, and three doubtful ones were left out. Other studies of three of our worst misses, which we looked for only afterwards, differ from those used by up to tenfold and lie nearer to ours, so these figures may overstate our errors up to twofold."], "members": [{"member": "VSi2 (P6_222)", "r²SCAN": -1.6}, {"member": "NbSi2 (P6_222)", "r²SCAN": -0.555}, {"member": "TaSi2 (P6_222)", "r²SCAN": -0.219}]}, {"quantity": "the transverse magnetoresistance at 295 K, in 10 T and for a path of 10 nm, in %", "methods_and_checks": ["Plane-wave PAW DFT, on perfect crystals at zero pressure, some of which may really be disordered, or stable only at another pressure or temperature. The main method is r²SCAN. Every method takes the main one's 0 K lattice. The transport is semiclassical, and the scattering isn't calculated: all states are assumed to have equal paths. It's a mean over three axes at right angles, and has no lab check."], "members": [{"member": "VSi2 (P6_222)", "r²SCAN": 0.81, "PBEsol": 0.84, "LAK": 0.8, "HSE06": 0.47}, {"member": "NbSi2 (P6_222)", "r²SCAN": 0.59, "PBEsol": 0.63, "LAK": 0.59, "HSE06": 0.57, "r²SCAN with spin–orbit coupling": 0.61}, {"member": "TaSi2 (P6_222)", "r²SCAN": 0.64, "PBEsol": 0.66, "LAK": 0.69, "HSE06": 0.69, "r²SCAN with spin–orbit coupling": 0.69}], "agreement": {"margin": 0.01, "all methods": {"on_each_member's_sign": {"agree": 3, "disagree": 0}, "on_each_pair's_order": {"agree": 1, "disagree": 2}}, "PBEsol against r²SCAN": {"on_each_member's_sign": {"agree": 3, "disagree": 0}, "on_each_pair's_order": {"agree": 3, "disagree": 0}, "mean_difference": 0.03, "mean_absolute_difference_as_percent_of_the_mean_size": 4.4, "mean_absolute_difference_in_changes_between_members_as_percent_of_their_mean_size": 9.1}, "LAK against r²SCAN": {"on_each_member's_sign": {"agree": 3, "disagree": 0}, "on_each_pair's_order": {"agree": 3, "disagree": 0}, "mean_difference": 0.0133, "mean_absolute_difference_as_percent_of_the_mean_size": 2.9, "mean_absolute_difference_in_changes_between_members_as_percent_of_their_mean_size": 27.3}, "HSE06 against r²SCAN": {"on_each_member's_sign": {"agree": 3, "disagree": 0}, "on_each_pair's_order": {"agree": 1, "disagree": 2}, "mean_difference": -0.103, "mean_absolute_difference_as_percent_of_the_mean_size": 20.1, "mean_absolute_difference_in_changes_between_members_as_percent_of_their_mean_size": 177.3}, "r²SCAN with spin–orbit coupling against r²SCAN": {"on_each_member's_sign": {"agree": 2, "disagree": 0}, "on_each_pair's_order": {"agree": 1, "disagree": 0}, "mean_difference": 0.035, "mean_absolute_difference_as_percent_of_the_mean_size": 5.7, "mean_absolute_difference_in_changes_between_members_as_percent_of_their_mean_size": 60.0}}}]}